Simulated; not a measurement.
{"formula": "C13H7F4N", "space_group": "Pc", "property": "electric field gradients and quadrupole couplings", "method": {"name": "r²SCAN+rVV10", "program": "dft", "known_error": "In our tests on 74 crystals, 83 quadrupole couplings of various elements lay typically 10% from the measured ones, and within 25% four times in five, though small ones can be far off."}, "notes": ["The gradients are for atoms at rest. Vzz is the tensor's principal value of largest size. A coupling is the size of eQVzz/h, for the isotope's tabulated quadrupole moment Q (Stone, IAEA, INDC(NDS)-0833, 2021). A site's number counts its element's sites in the structure's order.", "Our tests had no ²H, and no ¹⁴N in a molecule. Where water or a CH₃, NH₃ or NH₄ group turns, a measured coupling is an average, and can be far smaller.", "The remaining notes are on the crystal's structure and ground state.", "In a crystal of molecules, the gap in r²SCAN+rVV10 was typically 35 to 45% narrower than by G₀W₀ in our tests."], "caution": "Some of these results are doubtful; see the notes after them.", "structure": {"cell": {"a": 4.469, "b": 9.947, "c": 11.995, "beta": 109.74}, "sites": [["C", "2a", 0, 0.0134, 0], ["C", "2a", 0.0096, 0.1032, 0.9118], ["C", "2a", 0.0184, 0.4666, 0.4574], ["C", "2a", 0.049, 0.3835, 0.3686], ["C", "2a", 0.2186, 0.4528, 0.5731], ["C", "2a", 0.2294, 0.0312, 0.1127], ["C", "2a", 0.2375, 0.2033, 0.9332], ["C", "2a", 0.2771, 0.2851, 0.393], ["C", "2a", 0.4548, 0.1324, 0.1338], ["C", "2a", 0.4517, 0.354, 0.599], ["C", "2a", 0.4625, 0.2199, 0.0439], ["C", "2a", 0.4829, 0.2699, 0.51], ["C", "2a", 0.7293, 0.1677, 0.5416], ["H", "2a", 0.1896, 0.5182, 0.6408], ["H", "2a", 0.2346, 0.0353, 0.6848], ["H", "2a", 0.2966, 0.2198, 0.3235], ["H", "2a", 0.6112, 0.3416, 0.6893], ["H", "2a", 0.6305, 0.1422, 0.2215], ["H", "2a", 0.6391, 0.2982, 0.0585], ["H", "2a", 0.8815, 0.1684, 0.6345], ["N", "2a", 0.762, 0.0839, 0.4655], ["F", "2a", 0.2307, 0.2843, 0.8423], ["F", "2a", 0.7878, 0.4407, 0.9278], ["F", "2a", 0.7921, 0.0952, 0.8031], ["F", "2a", 0.8459, 0.4017, 0.2577]], "relaxed_in": "r²SCAN+rVV10", "starting_structure": "a measured one from the Crystallography Open Database"}, "values": {"sites": {"C1": {"Vzz_1e21_V_per_m2": -1.83, "asymmetry": 0.61}, "C2": {"Vzz_1e21_V_per_m2": 4.36, "asymmetry": 0.75}, "C3": {"Vzz_1e21_V_per_m2": 4.03, "asymmetry": 0.95}, "C4": {"Vzz_1e21_V_per_m2": 4.23, "asymmetry": 0.86}, "C5": {"Vzz_1e21_V_per_m2": 2.36, "asymmetry": 0.31}, "C6": {"Vzz_1e21_V_per_m2": 2.37, "asymmetry": 0.2}, "C7": {"Vzz_1e21_V_per_m2": 4.27, "asymmetry": 0.84}, "C8": {"Vzz_1e21_V_per_m2": 2.49, "asymmetry": 0.21}, "C9": {"Vzz_1e21_V_per_m2": 2.83, "asymmetry": 0.11}, "C10": {"Vzz_1e21_V_per_m2": 2.94, "asymmetry": 0.04}, "C11": {"Vzz_1e21_V_per_m2": 2.31, "asymmetry": 0.3}, "C12": {"Vzz_1e21_V_per_m2": 2.38, "asymmetry": 0.26}, "C13": {"Vzz_1e21_V_per_m2": 3.59, "asymmetry": 0.1}, "H1": {"Vzz_1e21_V_per_m2": 2.89, "asymmetry": 0.07, "isotope": "2H", "quadrupole_coupling_size_MHz": 0.2, "highest_NQR_line_MHz": 0.153}, "H2": {"Vzz_1e21_V_per_m2": 2.9, "asymmetry": 0.08, "isotope": "2H", "quadrupole_coupling_size_MHz": 0.201, "highest_NQR_line_MHz": 0.154}, "H3": {"Vzz_1e21_V_per_m2": 2.85, "asymmetry": 0.04, "isotope": "2H", "quadrupole_coupling_size_MHz": 0.197, "highest_NQR_line_MHz": 0.15}, "H4": {"Vzz_1e21_V_per_m2": 2.84, "asymmetry": 0.07, "isotope": "2H", "quadrupole_coupling_size_MHz": 0.196, "highest_NQR_line_MHz": 0.151}, "H5": {"Vzz_1e21_V_per_m2": 2.84, "asymmetry": 0.05, "isotope": "2H", "quadrupole_coupling_size_MHz": 0.196, "highest_NQR_line_MHz": 0.15}, "H6": {"Vzz_1e21_V_per_m2": 2.92, "asymmetry": 0.06, "isotope": "2H", "quadrupole_coupling_size_MHz": 0.202, "highest_NQR_line_MHz": 0.155}, "H7": {"Vzz_1e21_V_per_m2": 2.66, "asymmetry": 0.08, "isotope": "2H", "quadrupole_coupling_size_MHz": 0.184, "highest_NQR_line_MHz": 0.142}, "N": {"Vzz_1e21_V_per_m2": -9.61, "asymmetry": 0.12, "Vzz_axis": "at 53° to its shortest bond (to C)", "isotope": "14N", "quadrupole_coupling_size_MHz": 4.75, "highest_NQR_line_MHz": 3.71}, "F1": {"Vzz_1e21_V_per_m2": 28.0, "asymmetry": 0.16}, "F2": {"Vzz_1e21_V_per_m2": 27.6, "asymmetry": 0.18}, "F3": {"Vzz_1e21_V_per_m2": 27.8, "asymmetry": 0.18}, "F4": {"Vzz_1e21_V_per_m2": 27.8, "asymmetry": 0.15}}}, "ground_state": {"method": "r²SCAN+rVV10", "program": "dft", "energy_above_hull_meV_per_atom": 363, "magnetic_order": "none"}, "notes_on_the_results": {"notes": ["Among the atoms of N, Vzz lies along 2 different directions.", "By Löwdin's projections, N's p orbital along the axis of Vzz holds 1.61 electrons, and the two across it 1.15 each on average. These counts move charge from anions to cations, so they compare only between sites with like neighbours, and to about 0.03 electron. In our tests such counts followed large changes of a gradient, but not always those of about 10%.", "Where the asymmetry is near 1, Vzz's sign and axis say little."]}, "run_times": {"this_property": ["r²SCAN+rVV10 single point with electric field gradients (50 atoms, 84 k-points): 14 s on 16 vCPUs (AMD EPYC).", "r²SCAN+rVV10 single point (50 atoms, 84 k-points): 68 s on 16 vCPUs (Intel Xeon).", "Together these used 22 vCPU-minutes."]}}